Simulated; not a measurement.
{"formula": "Sn3N4", "space_group": "Fd-3m", "property": "a first look at the mean thermal expansion and, from orthorhombic up, each axis's", "method": {"name": "quasi-harmonic phonons in a learned potential, starting from the crystal as relaxed in r²SCAN", "program": "the learned potential PET-MAD", "settings": {"potential": "PET-MAD"}, "run_in": "PET-MAD", "by_quantity": ["bulk modulus: PET-MAD, Reuss's bound at 300 K, on a structure that the potential relaxed and DFT didn't", "Grüneisen parameter, linear thermal expansion: PET-MAD, quasi-harmonic to first order, on a structure that the potential relaxed and DFT didn't, at 300 K", "heat capacity: PET-MAD, quasi-harmonic to first order, at constant pressure, on a structure that the potential relaxed and DFT didn't, at 300 K", "mean linear thermal expansion: PET-MAD, quasi-harmonic to first order, on a structure that the potential relaxed and DFT didn't"], "in_general": "The potential, not DFT, relaxes the crystal, whose phonons are calculated with it pulled and pushed. Grüneisen's relation gives the expansion, at the volume of 0 K. A potential's phonons can change erratically with strain. Which axis expands most is often wrong. The potential gives the forces and stresses. Our own scripts relax the crystal and take its compliance and force constants by finite differences, phonopy interpolates those, and the scripts sum over the modes.", "caveats": ["This first-order formula was chosen here over the full quasi-harmonic one because it matched measured expansions better, and this crystal may have been among those compared."]}, "values": {"mean_linear_thermal_expansion_at_300_K_by_a_learned_potential_in_10⁻⁶/K": 5.2, "mean_linear_thermal_expansion_from_300_to_1000_K_by_a_learned_potential_in_10⁻⁶/K": 6.6, "mean_Grüneisen_parameter_at_300_K_by_a_learned_potential": 1.22, "thermal_pressure_coefficient_at_300_K_by_a_learned_potential_in_MPa/K": 2.81, "Reuss_bulk_modulus_at_300_K_by_a_learned_potential_in_GPa": "179.3 (and 186.5 at 0 K without vibrations)", "heat_capacity_at_constant_pressure_at_300_K_by_a_learned_potential_in_J/(K·mol_of_atoms)": 18.6, "thermal_expansion_along_a_at_300_K_by_a_learned_potential_in_10⁻⁶/K": 5.2, "thermal_expansion_along_b_at_300_K_by_a_learned_potential_in_10⁻⁶/K": 5.2, "thermal_expansion_along_c_at_300_K_by_a_learned_potential_in_10⁻⁶/K": 5.2}, "structure": {"origin_choice": 2, "cell": {"a": 9.037}, "sites": [["Sn", "8a", 0.125, 0.125, 0.125], ["Sn", "16d", 0.5, 0.5, 0.5], ["N", "32e", 0.259, 0.259, 0.259]], "relaxed_in": "r²SCAN", "starting_structure": "a calculated one from the Materials Project"}, "notes_on_the_results": {"notes": ["Thermal expansion, quasi-harmonic to first order, in the learned potential PET-MAD, which learned r²SCAN. The potential itself relaxed the crystal, to 13.18 Å³ per atom, and every value here is for that structure, which DFT didn't relax. The phonons are on a dense mesh, with the crystal pulled and pushed a little. It leaves out electrons, spins, defects, melting and other changes of phase, and any anharmonicity beyond the modes' shift with strain.", "At 300 K the mean linear coefficient is 5.2 × 10⁻⁶/K. The mean coefficient is 1.6 at 100 K, 3.8 at 200 K, 6.0 at 400 K, 6.4 at 500 K, 6.9 at 700 K, 7.1 at 1000 K and 7.2 at 1300 K, and averages 6.6 from 300 to 1000 K. The modes and the stiffness are kept as at 0 K, so a real crystal's coefficient usually rises further when hot.", "At 300 K the coefficient is the mean Grüneisen parameter, 1.22, times the heat capacity, 2.31 J/(K cm³), over three times the bulk modulus, 181.1 GPa by Reuss's bound, all at the volume that zero-point motion gives at 0 K. The first two multiply to the thermal pressure coefficient, by which the pressure rises at fixed volume: 2.81 MPa/K.", "The lowest third of the modes, at 146 cm⁻¹ on average and with 95% of their kinetic energy on Sn, have a Grüneisen parameter of 0.95, and add 1.7 × 10⁻⁶/K to the mean coefficient. For the middle third (69% on N, and so perhaps on both sides of a gap in the spectrum) those are 1.31 and 1.9, and for the highest (605 cm⁻¹, 97% on N) 1.57 and 1.6.", "Zero-point motion changes the static crystal's volume by +0.67%, and warming to 300 K by a further +0.24%. That takes the bulk modulus from the static crystal's 186.5 GPa to 179.3. The heat capacity at 300 K is 18.5 J/(K·mol of atoms) at constant volume, and 18.6 at constant pressure."]}, "run_times": {"this_calculation": ["The learned potential PET-MAD, relaxation (14 atoms): 15 s on 4 vCPUs (Intel Xeon).", "The learned potential PET-MAD, relaxation, and quasi-harmonic phonons in supercells (14-atom unit cell): 56 s on 4 vCPUs (Intel Xeon).", "Together these used 4.7 vCPU-minutes."]}}